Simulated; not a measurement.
{"formula": "BaMg6Sn4", "space_group": "P-6m2", "property": "relaxed structure and formation energy", "method": {"name": "r²SCAN", "program": "dft", "known_error": "On alloys and other crystals with few anions or none in our tests, it missed measured formation enthalpies by 0.05 eV per atom and volumes by 1.5% on average. Its competing phases and elements may have used any of our builds. Put on one zero, their energies agreed within 0.13 meV per atom in nine of ten, but about one magnetic run in fifty ended in another state."}, "notes": ["A learned potential took the relaxation's first steps, and DFT finished it. No distortion of lower symmetry was looked for, except any that an order of spins or orbitals brings, so the crystal may be unstable against one.", "The values with spin–orbit coupling rest on a further run, with no atom moved. All the others leave it out.", "The hull is built from a list of measured and predicted phases of these elements, in the same method. Most of those were relaxed by a learned potential and then loosely by DFT, which in a few left the potential's cell as it was.", "The states at the Fermi level are averaged over about 0.1 eV.", "A label such as Mg1 counts that element's sites, in the structure's order.", "The formation energy is relative to bcc Ba, hcp Mg and grey Sn.", "Our list of phases has no other structure of this formula, so none was compared.", "r²SCAN puts grey tin, the reference for Sn, about 0.1 eV per atom too far below white tin, the metal (against the real difference in Mehl et al., arXiv:2010.07168). So a metal's formation energy can be about 0.1 eV too high for each Sn atom, as our fit to measured intermetallics also finds, with a wide scatter. That changes its energy above the hull only where elemental Sn is a competing phase."], "structure": {"cell": {"a": 8.48, "c": 4.64}, "sites": [["Ba", "1a", 0, 0, 0], ["Mg", "3j", 0.5384, 0.4616, 0], ["Mg", "3k", 0.2037, 0.7963, 0.5], ["Sn", "1c", "1/3", "2/3", 0], ["Sn", "3k", 0.8078, 0.1922, 0.5]], "relaxed_in": "r²SCAN", "before_relaxation": {"source": "a calculated one from the Alexandria database", "space_group": "P-6m2", "cell": {"a": 8.575, "c": 4.625}, "sites": [["Ba", "1a", 0, 0, 0], ["Mg", "3j", 0.5371, 0.4629, 0], ["Mg", "3k", 0.2028, 0.7972, 0.5], ["Sn", "1c", "1/3", "2/3", 0], ["Sn", "3k", 0.8059, 0.1941, 0.5]]}}, "values": {"formation_energy_eV_per_atom": -0.305, "energy_above_hull_meV_per_atom": 103, "cohesive_energy_eV_per_atom": 2.61, "band_gap_eV": 0.0, "states_at_fermi_level_per_eV_per_atom": 0.23, "unenhanced_sommerfeld_coefficient_mJ_per_K2_per_mol_of_atoms": 0.53, "density_g_per_cm3": 4.36, "volume_Å3_per_atom": 26.27, "magnetic_order": "none", "formation_energy_with_spin_orbit_eV_per_atom": -0.306, "band_gap_with_spin_orbit_eV": 0.0, "states_at_fermi_level_with_spin_orbit_per_eV_per_atom": 0.23, "dimensions_of_bonding": 3, "is_polar": false, "nearest_neighbours_Å": {"Mg–Sn": 2.91, "Ba–Sn": 3.65}, "neighbours": {"Ba": "6 Sn at 3.65 Å and 6 Mg at 3.79 Å", "Mg1": "5 Sn (1 at 3.01 and 4 at 3.05 Å) and 6 Mg (2 at 3.26 and 4 at 3.51 Å)", "Mg2": "4 Sn (2 at 2.91 and 2 at 3.00 Å), 6 Mg (2 at 3.30 and 4 at 3.51 Å) and 2 Ba at 3.79 Å", "Sn1": "9 Mg (6 at 3.00 and 3 at 3.01 Å) [tricapped trigonal prism]", "Sn2": "6 Mg (2 at 2.91 and 4 at 3.05 Å), 2 Sn at 3.59 Å and 2 Ba at 3.65 Å"}, "lowest_mixture_of_other_formulas": [{"formula": "BaMg4Sn3", "space_group": "P4/mmm", "share_of_atoms": 0.727, "formation_energy_eV_per_atom": -0.464, "structure_is_by_analogy": true}, {"formula": "Mg2Sn", "space_group": "Fm-3m", "share_of_atoms": 0.273, "formation_energy_eV_per_atom": -0.26, "structure_is_from": "the Materials Project"}], "energy_above_that_mixture_meV_per_atom": 103}, "notes_on_the_results": {"notes": ["No lower state came from starting with parallel or opposed spins."]}, "run_times": {"relaxation_and_ground_state": ["The learned potential PET-MAD, first guess at the structure, which DFT may not use (11 atoms): 19 s on 4 vCPUs (Intel Xeon).", "r²SCAN single point, 7 runs (11 atoms): from 16 s (200 k-points, light settings) to 33 s (200 k-points, spin-polarised, light settings) on 4 vCPUs (Intel Xeon), summing to 2.7 min.", "r²SCAN single point, 5 runs (spin-polarised, light settings): from 18 s (22 atoms, 100 k-points) to 63 s (22 atoms, 180 k-points) on 16 vCPUs (Intel Xeon), summing to 3.5 min.", "r²SCAN relaxation, 2 runs (11 atoms): 12 s (200 k-points, 5 steps) and 14 s (396 k-points, 3 steps) on 16 vCPUs (Intel Xeon).", "r²SCAN single point with band energies (11 atoms, 225 k-points, bands at 88 k-points): 19 s on 16 vCPUs (Intel Xeon).", "r²SCAN single point with density of states (11 atoms, 112 k-points, 896-point k-mesh for the density of states): 23 s on 16 vCPUs (Intel Xeon).", "r²SCAN+SOC single point with density of states (11 atoms, 112 k-points, 896-point k-mesh for the density of states): 61 s on 16 vCPUs (Intel Xeon).", "Together these used 1.7 vCPU-hours."]}}